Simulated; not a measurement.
{"formula": "La2Zn4Ge3Si", "space_group": "P-4m2", "property": "Bader charges", "method": {"name": "r²SCAN, with Bader's analysis of the density", "program": "our DFT code", "known_error": "In our tests on over 100 crystals, our DFT code's and VASP's mean charges of an element differed by 0.01 e in the median, and by about 0.3 e at most, in perchlorates, where our DFT code's match a calculation with all the electrons."}, "notes": ["Sites are numbered by element in the order of the structure's list, and are given only where an element's atoms differ by 0.05 e or more.", "A Bader charge is not an oxidation state: in a salt it's usually smaller, and in an alloy it also counts how the atoms share the space.", "Our own script averages the atoms' charges, and gives any maximum of the density on a bond between two like atoms of a non-metal or metalloid to those atoms.", "Electrons between the atoms, as in an electride, count as an atom's unless the density has a maximum there."], "structure": {"cell": {"a": 4.43, "c": 9.99}, "sites": [["La", "2g", 0, 0.5, 0.257], ["Zn", "1a", 0, 0, 0], ["Zn", "1b", 0.5, 0.5, 0], ["Zn", "2g", 0, 0.5, 0.6207], ["Ge", "1c", 0.5, 0.5, 0.5], ["Ge", "2g", 0, 0.5, 0.8661], ["Si", "1d", 0, 0, 0.5]], "relaxed_in": "r²SCAN", "starting_structure": "a calculated one from the Alexandria database"}, "values": {"mean_charges_e": {"La": 1.53, "Zn": 0.03, "Ge": -0.84, "Si": -0.65}, "charges_of_unlike_sites_e": {"Zn1": 0.08, "Zn2": 0.08, "Zn3": -0.02, "Ge1": -0.64, "Ge2": -0.94}, "mean_basin_volumes_Å3": {"La": 22.6, "Zn": 15.5, "Ge": 22.7, "Si": 20.6}}, "ground_state": {"method": "r²SCAN", "program": "our DFT code", "energy_above_hull_meV_per_atom": 45, "magnetic_order": "none"}, "run_times": {"this_property": ["Our DFT code, r²SCAN single point with Bader charges (10 atoms, 432 k-points): 47 s on 4 vCPUs (AMD EPYC)."]}}